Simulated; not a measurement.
{"formula": "ZnMnSiO4", "space_group": "Cmcm", "property": "Bader charges", "method": {"name": "r²SCAN+U (U = 1.7 eV on Mn), with Bader's analysis of the density", "program": "our DFT code", "known_error": "In our tests on over 100 crystals, our DFT code's and VASP's mean charges of an element differed by 0.01 e in the median, and by about 0.3 e at most, in perchlorates, where our DFT code's match a calculation with all the electrons."}, "notes": ["A Bader charge is not an oxidation state: in a salt it's usually smaller, and in an alloy it also counts how the atoms share the space.", "Our own script averages the atoms' charges, and gives any maximum of the density on a bond between two like atoms of a non-metal or metalloid to those atoms.", "The remaining notes are on the crystal's structure and ground state.", "In our tests on oxides of divalent Mn or Ni, the gap in r²SCAN with a U was mostly too narrow, by up to 1.8 eV.", "r²SCAN+U can choose the wrong magnetic order, or give one to a crystal that really has none."], "structure": {"cell": {"a": 5.738, "b": 8.728, "c": 6.126}, "sites": [["Zn", "4c", 0, 0.3364, 0.25], ["Mn", "4a", 0, 0, 0], ["Si", "4c", 0, 0.6446, 0.25], ["O", "8f", 0, 0.2467, 0.5349], ["O", "8g", 0.2237, 0.5247, 0.25]], "relaxed_in": "r²SCAN+U (U = 1.7 eV on Mn)", "starting_structure": "a calculated one from the Alexandria database"}, "values": {"mean_charges_e": {"Zn": 1.33, "Mn": 1.58, "Si": 3.3, "O": -1.55}, "mean_basin_volumes_Å3": {"Zn": 10.3, "Mn": 9.7, "Si": 2.8, "O": 13.5}}, "ground_state": {"method": "r²SCAN+U", "program": "our DFT code", "energy_above_hull_meV_per_atom": 28, "magnetic_order": "antiferromagnetic"}, "run_times": {"this_property": ["Our DFT code, r²SCAN+U single point with Bader charges (14 atoms, 294 k-points, spin-polarised): 29 s on 16 vCPUs (AMD EPYC)."]}}